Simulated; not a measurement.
{"material": "amorphous Hf₀.₆Al₀.₄O₁.₈ on AlGaAs₂", "family": "amorphous insulators on silicon, germanium and other cubic channels", "design": {"channel": "AlGaAs2", "host": "Hf", "guest": "Al", "share": 0.4, "nitrogen": 0}, "what": "one cell of amorphous Hf₀.₆Al₀.₄O₁.₈", "formula": "Al16Hf24O72", "method": "Quenched from the melt with the learned potential PET-MAD, which also gave the vibrations, and relaxed with its cell in r²SCAN (our DFT code). The gap with vibrations is from one snapshot, so its difference from the gap at rest is noisy. A gap is at Γ. It passes over one filled level for every 20 anions, and up to as many empty ones that are spread over fewer than ten atoms. The optical permittivity is from r²SCAN in VASP.", "check_against_measurements": {"summary": "This method failed its check, against internal photoemission from one group on 12 channels and photoemission from seven groups on silicon. Between channels, a change in the insulator's conduction edge over the channel's valence edge was 0.68 eV off (root mean square), where 0.5 was allowed and predicting no change gives 0.70. A change of insulator was 0.69 eV off for electrons, against 0.64, and 0.87 for holes, against 0.92. Without silica, both were about twice as far off as predicting no change. Against internal photoemission, the conduction edges of insulators other than silica lay 0.5 eV too low on silicon, on average, and 0.5 eV too high on germanium. Barriers for holes were 0.7 eV too high on average, and Al₂O₃'s and HfO₂'s on silicon 0.9 to 2.3 eV too high. Nine of the alloy channels weren't compared, SiGe among them. The channel's gap, which the barrier for electrons subtracts, is unchecked, as are the density, the permittivity and the bonds.", "properties": {}}, "caveats": ["By our own rule, a cell is partly crystallised if its cations' strongest Bragg peak is over half a perfect crystal's. Glassy ones have 0.15 to 0.4 of it, and some lie between.", "The hybrid's gaps of these glasses can miss those of real films by about 2 eV either way. Silica's is 9.9 eV against a measured 8.9 (Afanas'ev and Stesmans, 2000)."], "quench_ps": 13.8, "partly_crystallised": false, "density_g_cm3": 6.801, "optical_permittivity_zz": 3.434, "gap_ev": {"r2scan": 4.481, "hse06": 5.601, "dielectric_dependent_pbe0": 6.763, "dielectric_dependent_pbe0_with_vibrations": 6.366}, "cations": {"Al": {"anions_around": 4.5, "median_bond_angstrom": 1.811}, "Hf": {"anions_around": 6.375, "median_bond_angstrom": 2.112}}, "largest_force_left_ev_angstrom": 0.029, "structure_from_learned_potential": {"lattice_angstrom": [[11.352, 0.0, 0.0], [0.0, 11.352, 0.0], [0.0, 0.0, 11.352]], "sites_fractional": [["O", 0.2183, 0.1777, 0.6095], ["O", 0.8894, 0.265, 0.6907], ["O", 0.4247, 0.6225, 0.8361], ["O", 0.7639, 0.8649, 0.9996], ["Hf", 0.9688, 0.4248, 0.6942], ["Hf", 0.7665, 0.3808, 0.2925], ["Al", 0.4238, 0.8182, 0.0874], ["Hf", 0.7494, 0.505, 0.9606], ["O", 0.6506, 0.2658, 0.2433], ["O", 0.3419, 0.4888, 0.5301], ["O", 0.7884, 0.8398, 0.2544], ["Hf", 0.5047, 0.7701, 0.8096], ["O", 0.4137, 0.4052, 0.1955], ["O", 0.5492, 0.1715, 0.7437], ["O", 0.3092, 0.9199, 0.0647], ["Hf", 0.2452, 0.3915, 0.1693], ["Al", 0.77, 0.785, 0.8572], ["O", 0.7863, 0.0749, 0.7101], ["O", 0.2101, 0.72, 0.9206], ["Al", 0.2157, 0.4185, 0.8376], ["O", 0.4318, 0.6204, 0.3066], ["Al", 0.9351, 0.8317, 0.2976], ["O", 0.536, 0.0708, 0.3506], ["Hf", 0.5759, 0.3009, 0.8786], ["O", 0.4899, 0.099, 0.09], ["O", 0.755, 0.3377, 0.8906], ["Hf", 0.2957, 0.6264, 0.4238], ["O", 0.8123, 0.5031, 0.7523], ["O", 0.5698, 0.434, 0.7521], ["O", 0.0707, 0.8049, 0.602], ["O", 0.24, 0.2325, 0.1065], ["O", 0.1526, 0.0509, 0.9783], ["O", 0.0187, 0.6029, 0.6766], ["Al", 0.0067, 0.0737, 0.0193], ["O", 0.6542, 0.9041, 0.8152], ["O", 0.5186, 0.8463, 0.2028], ["O", 0.6497, 0.5039, 0.2878], ["O", 0.4213, 0.2593, 0.5258], ["O", 0.0626, 0.4049, 0.1775], ["Hf", 0.5263, 0.5303, 0.1653], ["Hf", 0.0661, 0.5908, 0.2589], ["Hf", 0.3737, 0.1764, 0.7231], ["O", 0.9625, 0.0263, 0.1553], ["Hf", 0.8418, 0.1555, 0.5444], ["O", 0.9356, 0.755, 0.4324], ["O", 0.2332, 0.5466, 0.7519], ["O", 0.6754, 0.6226, 0.0894], ["O", 0.3235, 0.837, 0.7563], ["Hf", 0.4123, 0.5165, 0.6963], ["O", 0.4092, 0.2422, 0.91], ["Hf", 0.9115, 0.7182, 0.6008], ["Al", 0.948, 0.3221, 0.1117], ["Hf", 0.3277, 0.1202, 0.0158], ["O", 0.1515, 0.7218, 0.366], ["O", 0.0755, 0.3792, 0.5482], ["O", 0.8383, 0.3126, 0.4511], ["O", 0.9896, 0.0404, 0.6274], ["Hf", 0.6836, 0.9454, 0.3514], ["Al", 0.579, 0.1369, 0.2136], ["O", 0.9522, 0.2224, 0.9953], ["Hf", 0.2587, 0.3306, 0.511], ["Hf", 0.2284, 0.9041, 0.9035], ["O", 0.2018, 0.2841, 0.3526], ["Al", 0.098, 0.8438, 0.4534], ["O", 0.3783, 0.8081, 0.4217], ["O", 0.9234, 0.2443, 0.2474], ["O", 0.3197, 0.3503, 0.7332], ["Hf", 0.0251, 0.3408, 0.3759], ["O", 0.6612, 0.671, 0.8232], ["O", 0.6605, 0.1443, 0.5367], ["O", 0.2635, 0.4544, 0.9806], ["Hf", 0.3501, 0.8818, 0.577], ["Al", 0.6262, 0.7531, 0.5514], ["O", 0.868, 0.8253, 0.7406], ["O", 0.0292, 0.9408, 0.3501], ["Al", 0.954, 0.0831, 0.299], ["O", 0.9672, 0.7237, 0.1868], ["O", 0.541, 0.6188, 0.62], ["O", 0.8509, 0.6637, 0.9484], ["Hf", 0.804, 0.734, 0.1068], ["Al", 0.5142, 0.1466, 0.4851], ["Hf", 0.6281, 0.009, 0.6699], ["Al", 0.6741, 0.5607, 0.701], ["Al", 0.113, 0.0843, 0.5443], ["Al", 0.9644, 0.9515, 0.7542], ["O", 0.9319, 0.491, 0.3349], ["O", 0.0679, 0.3827, 0.8242], ["O", 0.7454, 0.6598, 0.5911], ["O", 0.7017, 0.909, 0.5386], ["Al", 0.276, 0.6106, 0.0098], ["O", 0.2788, 0.7061, 0.5876], ["O", 0.6799, 0.1363, 0.9301], ["Hf", 0.8385, 0.1854, 0.847], ["O", 0.5831, 0.4376, 0.0035], ["O", 0.186, 0.4973, 0.3575], ["O", 0.4109, 0.663, 0.074], ["O", 0.018, 0.158, 0.4374], ["Al", 0.4868, 0.7626, 0.3238], ["O", 0.4456, 0.041, 0.5897], ["O", 0.3237, 0.0497, 0.8369], ["O", 0.2021, 0.959, 0.5073], ["O", 0.6824, 0.0254, 0.1759], ["Hf", 0.1662, 0.7086, 0.7302], ["O", 0.822, 0.0519, 0.3848], ["O", 0.1967, 0.5864, 0.1434], ["Hf", 0.632, 0.9887, 0.009], ["O", 0.9306, 0.0322, 0.8853], ["O", 0.6155, 0.7742, 0.4], ["O", 0.5021, 0.8641, 0.9612], ["O", 0.5224, 0.8383, 0.6417], ["O", 0.0871, 0.8712, 0.8082], ["O", 0.8301, 0.4262, 0.1052]]}, "structure_after_r2scan": {"lattice_angstrom": [[11.908, 0.072, 0.12], [0.072, 11.092, 0.052], [0.12, 0.052, 10.848]], "sites_fractional": [["O", 0.2221, 0.1993, 0.6119], ["O", 0.8982, 0.2655, 0.7165], ["O", 0.4216, 0.593, 0.8037], ["O", 0.7368, 0.8476, 0.0071], ["Hf", 0.9675, 0.4323, 0.7197], ["Hf", 0.7729, 0.3814, 0.2927], ["Al", 0.4101, 0.7983, 0.0582], ["Hf", 0.7401, 0.4889, 0.9614], ["O", 0.6764, 0.2565, 0.23], ["O", 0.3393, 0.5168, 0.5191], ["O", 0.8098, 0.8516, 0.254], ["Hf", 0.5057, 0.7443, 0.7793], ["O", 0.4104, 0.392, 0.2004], ["O", 0.5427, 0.1467, 0.7577], ["O", 0.3496, 0.9531, 0.0467], ["Hf", 0.2474, 0.3754, 0.1865], ["Al", 0.7622, 0.7691, 0.8532], ["O", 0.7745, 0.0838, 0.6889], ["O", 0.2697, 0.7512, 0.004], ["Al", 0.2083, 0.447, 0.8512], ["O", 0.4473, 0.6244, 0.3076], ["Al", 0.9604, 0.8587, 0.2553], ["O", 0.4572, 0.1588, 0.3261], ["Hf", 0.5766, 0.2508, 0.9202], ["O", 0.5051, 0.1411, 0.0652], ["O", 0.7412, 0.3075, 0.9056], ["Hf", 0.2886, 0.6416, 0.3865], ["O", 0.812, 0.4885, 0.7763], ["O", 0.5941, 0.4163, 0.7246], ["O", 0.0263, 0.8397, 0.5895], ["O", 0.2254, 0.222, 0.1085], ["O", 0.1489, 0.0277, 0.9868], ["O", 0.9908, 0.6071, 0.6462], ["Al", 0.0084, 0.0576, 0.0161], ["O", 0.6582, 0.8705, 0.7827], ["O", 0.5077, 0.843, 0.1684], ["O", 0.6451, 0.4834, 0.3164], ["O", 0.4305, 0.2918, 0.5621], ["O", 0.0704, 0.4229, 0.1782], ["Hf", 0.5315, 0.5107, 0.1783], ["Hf", 0.0543, 0.611, 0.274], ["Hf", 0.3687, 0.1958, 0.7215], ["O", 0.9629, 0.0061, 0.1619], ["Hf", 0.8791, 0.1639, 0.5602], ["O", 0.9565, 0.732, 0.391], ["O", 0.1919, 0.5922, 0.7962], ["O", 0.6814, 0.6031, 0.1107], ["O", 0.3383, 0.8303, 0.7471], ["Hf", 0.4484, 0.4837, 0.6668], ["O", 0.4022, 0.2594, 0.8971], ["Hf", 0.8855, 0.7381, 0.5616], ["Al", 0.9656, 0.3282, 0.1057], ["Hf", 0.328, 0.1267, 0.0094], ["O", 0.1607, 0.7551, 0.3268], ["O", 0.066, 0.3755, 0.5714], ["O", 0.8502, 0.3163, 0.4588], ["O", 0.006, 0.0587, 0.6508], ["Hf", 0.7125, 0.9547, 0.3686], ["Al", 0.5634, 0.1615, 0.2188], ["O", 0.9531, 0.2093, 0.9971], ["Hf", 0.2363, 0.3708, 0.5317], ["Hf", 0.2393, 0.901, 0.8987], ["O", 0.2019, 0.3121, 0.3626], ["Al", 0.1162, 0.8527, 0.4512], ["O", 0.3792, 0.8149, 0.4054], ["O", 0.9519, 0.2443, 0.2475], ["O", 0.2968, 0.3826, 0.7288], ["Hf", 0.0224, 0.3597, 0.3838], ["O", 0.6585, 0.6444, 0.8283], ["O", 0.6168, 0.0749, 0.4891], ["O", 0.2564, 0.46, 0.0013], ["Hf", 0.3515, 0.8904, 0.5694], ["Al", 0.6362, 0.7418, 0.5363], ["O", 0.873, 0.8103, 0.7466], ["O", 0.0351, 0.9506, 0.358], ["Al", 0.9695, 0.0907, 0.3079], ["O", 0.9766, 0.7298, 0.1529], ["O", 0.5496, 0.6263, 0.6125], ["O", 0.8411, 0.6541, 0.9506], ["Hf", 0.8038, 0.7197, 0.1154], ["Al", 0.4825, 0.1596, 0.4785], ["Hf", 0.6227, 0.0075, 0.6697], ["Al", 0.687, 0.5411, 0.6989], ["Al", 0.1246, 0.0986, 0.5573], ["Al", 0.9774, 0.9265, 0.7474], ["O", 0.9208, 0.4982, 0.3289], ["O", 0.0678, 0.3986, 0.8519], ["O", 0.7493, 0.6297, 0.5759], ["O", 0.749, 0.8618, 0.536], ["Al", 0.2944, 0.6017, 0.0521], ["O", 0.2253, 0.7407, 0.5476], ["O", 0.6837, 0.0911, 0.9376], ["Hf", 0.8325, 0.1623, 0.8588], ["O", 0.5842, 0.4165, 0.0136], ["O", 0.1401, 0.5244, 0.4134], ["O", 0.4367, 0.6343, 0.0718], ["O", 0.0328, 0.1691, 0.4467], ["Al", 0.4929, 0.7738, 0.31], ["O", 0.4146, 0.0577, 0.5871], ["O", 0.3047, 0.0634, 0.8294], ["O", 0.2038, 0.9712, 0.5144], ["O", 0.6393, 0.0188, 0.2116], ["Hf", 0.1248, 0.7072, 0.6929], ["O", 0.8412, 0.0664, 0.4003], ["O", 0.2353, 0.5783, 0.2056], ["Hf", 0.6047, 0.9566, 0.0381], ["O", 0.9319, 0.0083, 0.8854], ["O", 0.6168, 0.7909, 0.3832], ["O", 0.5032, 0.8403, 0.9357], ["O", 0.5263, 0.849, 0.61], ["O", 0.101, 0.8503, 0.8082], ["O", 0.8402, 0.4191, 0.1033]]}, "run_times": ["r²SCAN and HSE06 on the channel's crystal in our DFT code (8 atoms): 41 s on 16 vCPUs (AMD EPYC).", "melt, quench and vibrations of the glass with PET-MAD, 6 runs (112 atoms): 1,629 to 2,533 s each on 4 vCPUs (AMD EPYC).", "r²SCAN relaxation of the glass in our DFT code, 6 runs (112 atoms): 223 to 724 s each on 16 vCPUs (AMD EPYC, Intel Xeon).", "levels of the glass in our DFT code, once with HSE06 and twice with dielectric-dependent PBE0, 6 runs (112 atoms): 414 to 774 s each on 16 vCPUs (AMD EPYC, Intel Xeon).", "melt and quench of the insulator on the channel with PET-MAD, 10 runs (240 atoms): 598 to 1,535 s each on 16 vCPUs (AMD EPYC, Intel Xeon).", "r²SCAN relaxation of the stack in our DFT code, 10 runs (240 atoms): 207 to 866 s each on 16 vCPUs (AMD EPYC, Intel Xeon)."]}